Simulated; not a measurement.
{"material": "amorphous SiO₂/largely crystalline HfO₂ with an oxide layer of 75% Dy and 25% Rb", "family": "dipole layers between amorphous silica and largely crystalline hafnia", "design": {"dopant": "Rb", "codopant": "Dy", "share": 75}, "added_cations_1e14_per_cm2": {"Dy": 5.44, "Rb": 1.81}, "method": "Learned potentials made this structure. NEP89 quenched the two films, and PET-MAD relaxed them, and then, with every mass set to 25 u, melted the middle of the stack at 5000 K, held it at 3200 K for 4.5 ps, cooled it to 1400 K in 9 ps and then to 100 K, and relaxed it. r²SCAN in our DFT code at 500 eV (PAW, Γ point, dipole correction) then relaxed it for up to 12 steps, towards 0.12 eV/Å. Atoms tagged 0 stayed where the potentials put them, and those tagged 2 moved as one body. The undoped stacks' and crystalline oxides' values were calculated beforehand in our DFT code, with the same PAW files. A threshold shift is the vacuum step of a blank, which is the same stack with a layer of HfO₂, less this stack's. The learned potential is poor for open 4f shells, so it melted Y in place of Dy, and only the DFT relaxation tells the two apart. There Dy is trivalent, with its 4f electrons held in the core, so their levels are left out of the gap.", "check_against_measurements": "This method missed its check: for six elements, differences between mean shifts were 0.32 V off, where 0.25 was allowed and predicting no change gives 0.44. That supports a large change's direction, and not its size. The other quantities are unchecked. Measured with Dy alone, in other stacks: about −0.25 V from a 1 nm cap, of which an unknown share reached the interface (Van Elshocht et al., Journal of Vacuum Science and Technology B 27, 209, 2009). No measured shift was compared for Rb.", "limits": "There is no silicon channel, gate metal or fixed charge, and the layer was put at the interface by hand. The potentials have no explicit long-range electrostatics. PET-MAD's energies favour large dipoles more than r²SCAN's do, so it probably exaggerates differences between layers. The slab's free faces can set its gap. The melt's height is fixed by an assumed volume for each oxide, which the added thickness mostly repeats.", "note": "This is one small glass. Its step scatters from glass to glass by 0.6 to 1.2 V, depending on the layer, so only the mean of many is a prediction. A state's shares are as our DFT code divides it among the atoms, and another division would give other shares.", "caution": "Some of these results are doubtful; see the notes after them.", "zero_of_the_shifts": "The blank only adds HfO₂ to HfO₂, which should shift nothing, yet its vacuum step lies 0.26 ± 0.05 V from that of the stack with no layer, for an unknown cause. So the zero of these shifts is unsure by about that much, and those from the blank were mostly more negative than the measured ones.", "threshold_shift_of_all_cells_V": {"mean": -0.789, "standard_error": 0.092, "cells": 127, "mean_from_the_stack_with_no_layer": -0.521}, "r2SCAN": {"vacuum_step_hafnia_less_silica_eV": -1.35, "slab_gap_eV": 4.11, "highest_filled_state_shares": {"O": 0.94, "Si": 0.01, "Hf": 0.01, "Rb": 0.0, "Dy": 0.03}, "lowest_empty_state_shares": {"O": 0.4, "Si": 0.0, "Hf": 0.6, "Rb": 0.0, "Dy": 0.0}, "threshold_shift_V": -0.221, "largest_force_left_eV_per_angstrom": 0.326, "dopants": {"Dy": {"effective_coordination_number": 5.4, "oxygen_bond_angstrom": 2.257, "share_of_its_oxygens_on_Si": 0.4, "share_of_its_oxygens_on_Hf": 0.6}, "Rb": {"effective_coordination_number": 7.14, "oxygen_bond_angstrom": 2.956, "share_of_its_oxygens_on_Si": 0.69, "share_of_its_oxygens_on_Hf": 0.31}}, "Si_O_Si_bridges": 43, "oxygens_on_one_Si": 10, "O_O_bonds": 0}, "structure_from_the_learned_potentials": {"cell_angstrom": [10.5, 10.5, 29.0], "elements": "O Si Si O O Si Si O O Si O O O O O O Si Si O O O O O Si O O O O O Si O O Si Si Si O O O O O Si O Si O O Si O Si O O O O O O Si Si Si O Si O Si O O O O O Si Si Si O O O O O O O Hf O O Hf Hf O Hf O Hf O O Hf O O O Hf O O Hf O Hf O O Hf O O O O Hf O O O Hf Hf O O O Hf O Hf O Hf O O O Hf O Hf O Hf O O O Hf O O Hf O O Hf O Hf O O O Hf O O Rb O O O O Rb Dy O Dy Dy O Dy O Dy Dy O O O", "tags": "011101101001001000001100111100000101100011010011010001100011010011011000122121121211212112122221111211222212211222212111211221121211122122112122111111111111111111", "positions_angstrom": [[3.617, 1.126, 7.277], [0.019, 1.875, 11.687], [7.856, 1.151, 11.563], [7.809, 0.993, 9.948], [2.63, 7.328, 5.451], [6.637, 6.678, 12.296], [3.255, 0.001, 10.551], [6.095, 4.151, 5.688], [7.478, 5.361, 11.881], [1.507, 3.139, 6.074], [9.418, 0.23, 5.905], [1.283, 7.884, 9.622], [2.141, 4.634, 5.834], [0.182, 6.115, 5.897], [5.814, 2.854, 10.112], [10.441, 2.784, 5.741], [6.279, 2.517, 5.878], [1.749, 6.162, 6.227], [7.219, 9.412, 6.756], [8.988, 1.961, 7.828], [1.526, 9.264, 14.202], [10.378, 1.172, 10.181], [2.459, 2.173, 5.177], [8.832, 9.543, 6.857], [4.098, 2.894, 12.249], [3.712, 9.034, 9.888], [9.179, 8.209, 10.316], [2.536, 7.548, 12.554], [9.32, 8.074, 6.461], [2.61, 7.685, 8.546], [4.846, 8.746, 6.218], [6.202, 2.205, 7.477], [6.778, 5.261, 6.678], [8.97, 8.712, 11.845], [9.443, 6.507, 6.833], [2.131, 10.067, 11.642], [6.526, 1.661, 12.299], [1.699, 2.822, 7.668], [9.465, 6.393, 8.464], [7.808, 2.2, 5.426], [2.831, 9.923, 15.02], [5.579, 7.229, 11.086], [3.26, 8.761, 5.994], [10.446, 5.927, 10.818], [5.09, 1.649, 5.161], [9.194, 1.832, 6.203], [2.776, 1.3, 9.626], [1.561, 8.808, 12.604], [9.324, 9.931, 8.356], [9.512, 7.887, 17.78], [3.969, 6.852, 8.86], [2.619, 8.9, 7.472], [6.53, 4.688, 8.178], [7.809, 7.827, 12.543], [5.183, 2.08, 11.439], [3.077, 2.262, 8.304], [6.088, 8.315, 7.124], [6.265, 6.781, 6.633], [10.283, 7.124, 9.745], [0.409, 1.18, 13.081], [3.602, 1.123, 5.647], [4.652, 0.556, 11.121], [8.343, 5.433, 6.334], [1.749, 6.509, 7.834], [8.485, 10.263, 12.098], [10.458, 8.532, 12.455], [5.746, 3.326, 8.555], [9.181, 0.896, 9.067], [4.9, 7.858, 9.8], [5.972, 8.356, 8.756], [3.092, 10.142, 5.144], [4.138, 3.494, 8.405], [4.026, 0.749, 18.521], [0.321, 8.025, 21.833], [0.369, 9.776, 23.787], [9.466, 2.785, 19.751], [1.735, 9.774, 22.312], [2.013, 9.726, 16.468], [6.827, 2.746, 20.259], [6.984, 2.767, 22.331], [0.044, 7.998, 19.723], [5.573, 1.022, 21.842], [1.668, 4.745, 15.925], [3.084, 3.282, 16.592], [9.576, 4.518, 23.423], [8.318, 2.481, 15.899], [8.428, 9.772, 23.853], [0.159, 4.496, 19.642], [6.796, 7.981, 18.055], [8.095, 4.517, 22.044], [8.918, 2.388, 11.899], [6.984, 6.268, 22.331], [3.171, 9.772, 23.847], [8.43, 6.272, 23.853], [1.735, 2.773, 22.31], [6.868, 1.176, 18.078], [5.663, 7.896, 19.648], [5.689, 6.461, 13.55], [1.399, 8.04, 18.144], [6.987, 9.769, 22.326], [9.46, 9.764, 19.695], [6.406, 9.779, 20.126], [5.614, 2.768, 23.803], [5.568, 4.517, 21.844], [1.734, 6.274, 22.312], [2.85, 8.025, 22.028], [4.396, 3.007, 19.526], [8.098, 8.019, 22.039], [9.574, 8.02, 23.422], [5.764, 4.456, 19.732], [6.854, 6.247, 20.184], [5.57, 8.013, 21.844], [8.429, 2.767, 23.856], [9.576, 1.021, 23.422], [5.615, 6.266, 23.803], [2.585, 9.869, 18.425], [0.318, 4.523, 21.831], [5.669, 1.161, 19.649], [1.492, 1.127, 18.242], [9.544, 6.245, 19.878], [0.371, 2.774, 23.788], [2.78, 2.684, 18.4], [1.564, 6.376, 20.174], [4.317, 4.522, 23.425], [5.613, 9.77, 23.794], [2.806, 6.499, 18.463], [3.046, 6.329, 16.503], [2.852, 1.022, 22.026], [9.542, 1.121, 17.778], [4.317, 8.021, 23.425], [4.489, 5.98, 19.34], [9.477, 9.647, 15.852], [0.025, 1.079, 19.658], [2.848, 4.526, 22.029], [0.37, 6.272, 23.789], [8.289, 2.788, 17.845], [0.323, 1.027, 21.831], [4.318, 1.02, 23.423], [1.52, 9.768, 20.151], [1.502, 2.821, 20.157], [8.101, 1.02, 22.036], [0.37, 8.27, 16.25], [3.172, 2.773, 23.839], [3.172, 6.275, 23.844], [5.523, 2.169, 15.378], [2.624, 4.826, 14.188], [3.88, 8.376, 18.864], [0.411, 6.426, 15.599], [9.554, 4.464, 17.867], [2.775, 5.16, 10.952], [3.749, 6.852, 14.307], [4.052, 8.922, 14.957], [10.016, 1.319, 15.404], [2.269, 2.663, 13.564], [0.685, 3.16, 15.144], [8.162, 6.177, 18.198], [3.048, 0.95, 14.647], [8.214, 9.779, 17.825], [9.448, 4.701, 12.125], [0.806, 3.291, 11.724], [1.737, 4.648, 18.247], [6.831, 4.339, 18.041]]}, "structure_after_r2SCAN": {"cell_angstrom": [10.5, 10.5, 29.0], "elements": "O Si Si O O Si Si O O Si O O O O O O Si Si O O O O O Si O O O O O Si O O Si Si Si O O O O O Si O Si O O Si O Si O O O O O O Si Si Si O Si O Si O O O O O Si Si Si O O O O O O O Hf O O Hf Hf O Hf O Hf O O Hf O O O Hf O O Hf O Hf O O Hf O O O O Hf O O O Hf Hf O O O Hf O Hf O Hf O O O Hf O Hf O Hf O O O Hf O O Hf O O Hf O Hf O O O Hf O O Rb O O O O Rb Dy O Dy Dy O Dy O Dy Dy O O O", "tags": "011101101001001000001100111100000101100011010011010001100011010011011000122121121211212112122221111211222212211222212111211221121211122122112122111111111111111111", "positions_angstrom": [[3.617, 1.126, 7.277], [0.166, 1.908, 11.56], [7.944, 1.166, 11.59], [7.863, 1.015, 9.978], [2.63, 7.328, 5.451], [6.798, 6.583, 12.247], [3.342, 0.052, 10.475], [6.095, 4.151, 5.688], [7.649, 5.301, 11.819], [1.507, 3.139, 6.074], [9.418, 0.23, 5.905], [1.264, 7.932, 9.578], [2.141, 4.634, 5.834], [0.182, 6.115, 5.897], [5.913, 2.848, 10.075], [10.441, 2.784, 5.741], [6.279, 2.517, 5.878], [1.749, 6.162, 6.227], [7.219, 9.412, 6.756], [8.988, 1.961, 7.828], [1.868, 9.253, 13.801], [10.428, 1.154, 10.111], [2.459, 2.173, 5.177], [8.832, 9.543, 6.857], [4.255, 3.13, 12.111], [3.816, 9.08, 9.875], [9.164, 8.208, 10.283], [2.659, 7.6, 12.02], [9.32, 8.074, 6.461], [2.61, 7.685, 8.546], [4.846, 8.746, 6.218], [6.202, 2.205, 7.477], [6.778, 5.261, 6.678], [9.002, 8.706, 11.814], [9.443, 6.507, 6.833], [2.081, 10.136, 11.379], [6.608, 1.724, 12.287], [1.699, 2.822, 7.668], [9.465, 6.393, 8.464], [7.808, 2.2, 5.426], [3.17, 10.148, 14.454], [5.642, 7.207, 11.105], [3.26, 8.761, 5.994], [10.525, 5.987, 10.852], [5.09, 1.649, 5.161], [9.194, 1.832, 6.203], [2.816, 1.349, 9.617], [1.641, 8.799, 12.227], [9.324, 9.931, 8.356], [9.614, 8.462, 17.152], [3.969, 6.852, 8.86], [2.619, 8.9, 7.472], [6.53, 4.688, 8.178], [7.896, 7.785, 12.551], [5.274, 2.142, 11.412], [3.077, 2.262, 8.304], [6.088, 8.315, 7.124], [6.265, 6.781, 6.633], [10.283, 7.116, 9.743], [0.694, 1.312, 12.958], [3.602, 1.123, 5.647], [4.685, 0.639, 11.125], [8.343, 5.433, 6.334], [1.749, 6.509, 7.834], [8.501, 10.239, 12.1], [10.531, 8.59, 12.361], [5.746, 3.326, 8.555], [9.195, 0.896, 9.053], [4.924, 7.838, 9.816], [5.972, 8.356, 8.756], [3.092, 10.142, 5.144], [4.138, 3.494, 8.405], [4.061, 1.257, 17.945], [0.466, 8.541, 21.111], [0.514, 10.292, 23.066], [9.603, 3.327, 19.118], [1.88, 10.29, 21.591], [2.274, 10.178, 15.854], [6.956, 3.275, 19.512], [7.129, 3.283, 21.61], [0.13, 8.524, 19.022], [5.718, 1.538, 21.121], [1.483, 5.264, 15.295], [2.624, 3.395, 15.682], [9.721, 5.034, 22.702], [8.338, 3.055, 15.317], [8.573, 10.288, 23.131], [0.304, 5.008, 18.936], [6.909, 8.475, 17.321], [8.24, 5.033, 21.323], [9.066, 2.331, 11.969], [7.129, 6.784, 21.609], [3.316, 10.288, 23.126], [8.575, 6.788, 23.131], [1.88, 3.289, 21.588], [6.938, 1.689, 17.361], [5.809, 8.406, 18.92], [5.874, 6.306, 13.52], [1.503, 8.522, 17.476], [7.132, 10.285, 21.605], [9.538, 10.29, 19.029], [6.547, 10.301, 19.383], [5.759, 3.284, 23.082], [5.714, 5.033, 21.123], [1.879, 6.79, 21.591], [2.995, 8.541, 21.307], [4.574, 3.603, 18.49], [8.244, 8.535, 21.318], [9.719, 8.536, 22.701], [5.907, 5.004, 19.002], [7.017, 6.776, 19.452], [5.715, 8.529, 21.123], [8.574, 3.283, 23.135], [9.721, 1.537, 22.7], [5.76, 6.782, 23.082], [2.7, 10.338, 17.793], [0.464, 5.039, 21.11], [5.776, 1.689, 18.915], [1.523, 1.542, 17.561], [9.676, 6.732, 19.139], [0.516, 3.29, 23.067], [2.806, 3.106, 17.638], [1.689, 6.845, 19.461], [4.462, 5.038, 22.704], [5.758, 10.286, 23.072], [2.92, 7.005, 17.799], [3.004, 6.752, 15.846], [2.998, 1.538, 21.305], [9.589, 1.672, 17.152], [4.462, 8.537, 22.704], [4.642, 6.513, 18.608], [9.659, 10.203, 15.257], [0.103, 1.573, 18.993], [2.993, 5.042, 21.307], [0.515, 6.788, 23.068], [8.341, 3.319, 17.262], [0.468, 1.543, 21.109], [4.464, 1.536, 22.702], [1.601, 10.247, 19.483], [1.671, 3.307, 19.425], [8.246, 1.536, 21.315], [0.514, 8.787, 15.585], [3.317, 3.289, 23.118], [3.317, 6.791, 23.123], [5.75, 3.588, 14.561], [2.638, 5.217, 13.693], [4.004, 8.862, 18.173], [0.298, 6.916, 15.038], [9.739, 4.934, 17.145], [2.737, 5.112, 10.64], [3.903, 7.107, 13.787], [4.378, 9.133, 14.451], [10.046, 1.897, 14.897], [2.435, 2.951, 13.361], [0.323, 3.963, 14.192], [8.329, 6.712, 17.422], [3.387, 1.124, 13.962], [8.284, 10.284, 17.146], [9.682, 4.687, 12.258], [0.891, 3.333, 11.451], [1.9, 5.102, 17.533], [6.966, 4.916, 17.312]]}, "notes_on_the_results": {"known_limit": "Where our DFT code holds a lanthanide's 4f shell in the core, it uses pslibrary's PAW files with an added f projector. That projector was set by agreement with VASP, so a repeat in VASP isn't wholly independent. "}, "run_times": ["melt and quench of 2 cells with the learned potential PET-MAD, 64 runs (162 atoms): 2,013 to 7,165 s each on 4 vCPUs (AMD EPYC, Intel Xeon).", "r²SCAN relaxation in our DFT code, 127 runs (162 atoms): 134 to 1,082 s each on 16 vCPUs (AMD EPYC, Intel Xeon).", "HSE06 single point in our DFT code, 4 runs (162 atoms): 441 to 840 s each on 16 vCPUs (AMD EPYC, Intel Xeon)."]}